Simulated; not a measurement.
{"formula": "K2CoBr2F2", "space_group": "C2/m", "property": "electric field gradients and quadrupole couplings", "method": {"name": "r²SCAN+U (U = 2.3 eV on Co)", "program": "dft", "known_error": "In our tests on 74 crystals, none a known magnet or with a U, 83 quadrupole couplings lay typically 10% from the measured ones, but small ones can be far off, and in four salts with nearly degenerate d orbitals Fe's Mössbauer splittings were mostly 1.6 to 3 times too large."}, "notes": ["The gradients are for atoms at rest. Vzz is the tensor's principal value of largest size. A coupling is the size of eQVzz/h, for the isotope's tabulated quadrupole moment Q (Stone, IAEA, INDC(NDS)-0833, 2021).", "The gradients are those of the magnetic state, whose order, uneven filling of the orbitals or slight distortion can give a site a gradient or an asymmetry that the structure's symmetry forbids. Where it makes a site's atoms differ, the largest is given. An NQR line leaves out the hyperfine field of that order, which would split it.", "The remaining notes are on the crystal's structure and ground state.", "In our tests on five chlorides and bromides, the gap in r²SCAN with a U was up to 1.5 eV too narrow. We have tested no fluoride, whose gap may be several eV too narrow.", "r²SCAN+U can choose the wrong magnetic order, or give one to a crystal that really has none."], "caution": "The crystal's structure or ground state is in some doubt; see the notes after the results.", "values": {"sites": {"K": {"Vzz_1e21_V_per_m2": 0.64, "asymmetry": 0.68, "isotope": "39K", "quadrupole_coupling_size_MHz": 0.929, "highest_NQR_line_MHz": 0.499}, "Co": {"Vzz_1e21_V_per_m2": 9.67, "asymmetry": 0.32, "isotope": "59Co", "quadrupole_coupling_size_MHz": 98.2, "highest_NQR_line_MHz": 20.8}, "Br": {"Vzz_1e21_V_per_m2": -10.6, "asymmetry": 0.45, "Vzz_axis": "at 90° to its shortest bond (to Co)", "isotope": "79Br", "quadrupole_coupling_size_MHz": 79.0, "highest_NQR_line_MHz": 40.8}, "F": {"Vzz_1e21_V_per_m2": 7.06, "asymmetry": 0.36}}}, "structure": {"cell": {"a": 12.605, "b": 4.002, "c": 7.415, "beta": 121.72}, "sites": [["K", "4i", 0.1874, 0, 0.733], ["Co", "2a", 0, 0, 0], ["Br", "4i", 0.4513, 0, 0.7164], ["F", "4i", 0.1705, 0, 0.0713]], "relaxed_in": "r²SCAN+U (U = 2.3 eV on Co)", "starting_structure": "a calculated one from the Alexandria database"}, "ground_state": {"method": "r²SCAN+U", "program": "dft", "energy_above_hull_meV_per_atom": 39, "magnetic_order": "ferromagnetic", "kind_of_order_is_decided_in_this_method": false}, "notes_on_the_results": {"notes": ["By Löwdin's projections, Br's p orbital along the axis of Vzz holds 1.94 electrons, and the two across it 1.87 each on average. These counts move charge from anions to cations, so they compare only between sites with like neighbours, and to about 0.03 electron. In our tests an imbalance of under 0.2 electron followed the gradient poorly.", "The remaining notes are on the crystal's structure and ground state.", "The magnetic order is undecided, since the lowest states are too close to rank with confidence.", "The electrons with a U may settle in several states, and this is the lowest that a search found in this cell."]}, "run_times": {"this_property": ["r²SCAN+U single point with electric field gradients (7 atoms, 288 k-points, spin-polarised): 19 s on 16 vCPUs (Intel Xeon).", "r²SCAN+U single point (7 atoms, 288 k-points, spin-polarised): 16 s on 16 vCPUs (Intel Xeon).", "Together these used 9.3 vCPU-minutes."]}}